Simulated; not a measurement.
{"formula": "YCl2F", "space_group": "Immm", "property": "relaxed structure and formation energy", "method": {"name": "r²SCAN+rVV10", "program": "dft", "known_error": "On layered crystals in our tests, it missed measured formation enthalpies by 0.08 eV per atom and volumes by 1.9% on average. Its competing phases and elements may have used any of our builds. Put on one zero, their energies agreed within 0.13 meV per atom in nine of ten, but about one magnetic run in fifty ended in another state."}, "notes": ["The hull is built from a list of measured and predicted phases of these elements, in the same method. Most of those were relaxed by a learned potential and then loosely by DFT, which in a few left the potential's cell as it was.", "In our tests the cohesive energies of 22 transition metals missed by 0.4 eV per atom on average, and a compound carries its elements' errors in proportion.", "The formation energy is relative to hcp Y (ferromagnetic in r²SCAN+rVV10, unlike the real metal; the moments lower that metal by about 40 meV per Y atom), Cl₂ molecules and F₂ molecules.", "The gap of a halide in r²SCAN+rVV10 is typically 25 to 35% too narrow, by our tests."], "structure": {"cell": {"a": 3.998, "b": 4.311, "c": 11.305}, "sites": [["Y", "2a", 0, 0, 0], ["Cl", "4j", 0.5, 0, 0.1548], ["F", "2d", 0.5, 0, 0.5]], "relaxed_in": "r²SCAN+rVV10", "before_relaxation": {"source": "a calculated one from the Alexandria database", "space_group": "Immm", "cell": {"a": 3.996, "b": 4.372, "c": 13.079}, "sites": [["Y", "2a", 0, 0, 0], ["Cl", "4j", 0.5, 0, 0.1359], ["F", "2d", 0.5, 0, 0.5]]}}, "values": {"formation_energy_eV_per_atom": -3.261, "energy_above_hull_meV_per_atom": 57, "cohesive_energy_eV_per_atom": 5.22, "band_gap_eV": 4.77, "gap_is_direct": false, "least_direct_gap_eV": 4.92, "density_g_per_cm3": 3.05, "volume_Å3_per_atom": 24.36, "magnetic_order": "none", "dimensions_of_bonding": 2, "is_polar": false, "nearest_neighbours_Å": {"Y–F": 2.16, "Y–Cl": 2.66}, "neighbours": {"Y": "2 F at 2.16 Å (180° apart) and 4 Cl at 2.66 Å [YF₂Cl₄ octahedron, angles 82 to 98°]", "Cl": "2 Y at 2.66 Å (98° apart)", "F": "2 Y at 2.16 Å (180° apart)"}, "shortest_distances_of_other_pairs_Å": {"Y–Y": 4.0}, "lowest_mixture_of_other_formulas": [{"formula": "YCl3", "space_group": "Cmcm", "share_of_atoms": 0.667, "formation_energy_eV_per_atom": -2.705, "structure_is_from": "our own calculations"}, {"formula": "YF3", "space_group": "Pnma", "share_of_atoms": 0.333, "formation_energy_eV_per_atom": -4.542, "structure_is_from": "the Materials Project"}], "energy_above_that_mixture_meV_per_atom": 57}, "notes_on_the_results": {"notes": ["DFT reaches this structure both by itself and after a learned potential has taken the relaxation's first steps. No distortion of lower symmetry was looked for, except any that an order of spins or orbitals brings, so the crystal may be unstable against one.", "Through its 4 Cl and 2 F, Y shares edges with 2 Y, and corners with 2 Y (Y–F–Y 180°).", "The strongest bonds, judged by their lengths, form layers, and the shortest contact between those is Cl–Cl at 3.64 Å.", "Another structure of this formula, one built by analogy with a form of TbCl₂F, in space group C2/c, lies 53 meV per atom below the crystal. That structure has a formation energy of −3.314 eV per atom and 20.3 Å³ per atom, and is listed with 8 atoms in its primitive cell. On its own mesh of k-points, that structure's gap is 5.3 eV in r²SCAN+rVV10.", "The YCl₃ in the mixture lies 29 meV per atom below a measured form, which is in space group C2/m (COD 1528118).", "No moments survive from a start with parallel spins.", "The band gap is indirect, from a point near k = (0, 0.4, 0) to the zone-boundary point k = (0, 0, 1). The least direct gap lies at the zone-boundary point k = (0, 0, 1). Here k is in the reciprocal axes of the conventional cell."]}, "run_times": {"relaxation_and_ground_state": ["The learned potential PET-MAD, first guess at the structure, which DFT may not use (4 atoms): 13 s on 4 vCPUs (AMD EPYC).", "r²SCAN+rVV10 single point, 2 runs (4 atoms, spin-polarised): 10 s (72 k-points) and 14 s (120 k-points) on 4 vCPUs (Intel Xeon).", "r²SCAN+rVV10 relaxation, 4 runs (4 atoms): from 11 s (64 k-points, 3 steps) to 17 s (120 k-points, 7 steps) on 4 vCPUs (Intel Xeon), summing to 55 s.", "r²SCAN+rVV10 single point with band energies, 2 runs (4 atoms, 120 k-points): 8 s (bands at 117 k-points) and 8 s (bands at 30 k-points) on 4 vCPUs (Intel Xeon).", "Together these used 7.2 vCPU-minutes."]}}